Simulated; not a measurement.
{"formula": "TlDyP2Se6", "space_group": "P2_1", "property": "band gap under pressure", "method": {"name": "r²SCAN+rVV10, from cells of slightly less and more volume with the shape and atoms relaxed, at 0 K", "program": "our DFT code", "known_error": "In our tests of r²SCAN on nine mostly stiff crystals without moments, the gap's dE/d ln V was on average 1.0 eV from the measured one and its dE/dP 7 meV per GPa, though a soft crystal's error per GPa can be many times that; none of those tests used our PAW files with 4f in the core."}, "notes": ["With 4f held in the core, the band edges are those of the other electrons, and the real crystal may have a 4f level between them.", "The slopes leave out spin–orbit coupling, which can change them.", "The remaining notes are on the crystal's structure and ground state.", "Dy is calculated as trivalent, with its 4f electrons held in the core, so their moment and levels are left out. Its PAW file is pslibrary's, regenerated with an added f projector that was set by agreement with VASP.", "The gap in r²SCAN+rVV10 is typically 20 to 30% too narrow, by our tests.", "The ground state's values with spin–orbit coupling are our DFT code's without it, plus the changes that VASP finds in r²SCAN, since our DFT code can't add it with our PAW files that hold 4f electrons in the core."], "structure": {"cell": {"a": 6.751, "b": 7.52, "c": 10.17, "beta": 90.84}, "sites": [["Tl", "2a", 0.1813, 0, 0.4913], ["Dy", "2a", 0.2858, 0.7771, 0.9981], ["P", "2a", 0.1864, 0.2862, 0.8228], ["P", "2a", 0.3131, 0.5065, 0.7017], ["Se", "2a", 0.0924, 0.691, 0.2596], ["Se", "2a", 0.1001, 0.7187, 0.7303], ["Se", "2a", 0.1275, 0.412, 0.0161], ["Se", "2a", 0.3525, 0.411, 0.5063], ["Se", "2a", 0.4253, 0.0852, 0.8287], ["Se", "2a", 0.4266, 0.0871, 0.1737]], "relaxed_in": "r²SCAN+rVV10", "starting_structure": "a calculated one from the Materials Project"}, "values": {"gap_slope_with_pressure_meV_per_GPa": -104, "gap_slope_with_log_volume_eV": 3.0, "least_direct_gap_slope_with_log_volume_eV": 2.61, "hydrostatic_bulk_modulus_GPa": 28.9}, "ground_state": {"method": "r²SCAN+rVV10", "program": "our DFT code", "energy_above_hull_meV_per_atom": 0, "band_gap_eV": 1.66, "band_gap_with_spin_orbit_eV": 1.63, "magnetic_order_without_4f_moments": "none"}, "notes_on_the_results": {"notes": ["With 2% less and more volume (steps of 0.02 in ln V), and the shape and atoms relaxed, the pressure changes by +0.62 and −0.53 GPa, which is a bulk modulus of 28.9 GPa. Each 1% of volume changes a by 0.22%, b by 0.26% and c by 0.52%, and the angles too.", "The r²SCAN+rVV10 gap changes by −59 meV when squeezed and by +61 meV when stretched, so dE/d ln V is 3.00 eV and dE/dP is −103.7 meV per GPa.", "The least direct gap changes by −53 meV when squeezed and by +52 meV when stretched, so its dE/d ln V is 2.61 eV and its dE/dP is −90.5 meV per GPa."]}, "run_times": {"this_property": ["Our DFT code, r²SCAN+rVV10 relaxation in a fixed cell, 7 runs (20 atoms, 72 k-points): from 57 s (3 steps) to 1.7 min (6 steps) on 16 vCPUs (AMD EPYC), summing to 8.9 min.", "Our DFT code, r²SCAN+rVV10 single point with band energies, 3 runs (20 atoms, 24 k-points, bands at 39 k-points): 18 to 25 s each on 16 vCPUs (AMD EPYC), summing to 66 s.", "Together these used 2.7 vCPU-hours."]}}